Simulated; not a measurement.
{"formula": "C4H4Li2O6", "space_group": "Cc", "property": "band gap", "method": {"name": "HSE06, without phonons or spin–orbit coupling, but for the values that name the coupling", "program": "dft"}, "notes": ["HSE06's band edges were sought on its k-mesh, at points where the ground state's bands lie at or near their edges, and where its own levels pointed to a narrower gap. So a place that symmetry doesn't fix is usually taken from those bands, and is only rough.", "Coordinates of k are in the reciprocal axes of the conventional cell."], "structure": {"cell": {"a": 9.644, "b": 5.346, "c": 11.136, "beta": 93.75}, "sites": [["Li", "4a", 0, 0.0352, 0], ["Li", "4a", 0.2178, 0.4008, 0.1416], ["H", "4a", 0.1855, 0.084, 0.7068], ["H", "4a", 0.2454, 0.278, 0.4254], ["H", "4a", 0.3162, 0.1074, 0.9201], ["H", "4a", 0.4119, 0.1742, 0.724], ["C", "4a", 0.0331, 0.4762, 0.4408], ["C", "4a", 0.379, 0.0145, 0.2484], ["C", "4a", 0.3874, 0.0341, 0.3875], ["C", "4a", 0.4773, 0.2034, 0.1978], ["O", "4a", 0.0771, 0.2564, 0.4284], ["O", "4a", 0.1003, 0.3506, 0.9946], ["O", "4a", 0.1056, 0.341, 0.7152], ["O", "4a", 0.2436, 0.0694, 0.2016], ["O", "4a", 0.3484, 0.2757, 0.4234], ["O", "4a", 0.4257, 0.392, 0.1439]], "relaxed_in": "r²SCAN+rVV10", "starting_structure": "a measured one from the Crystallography Open Database"}, "values": {"band_gap_eV": 6.24, "gap_type": "indirect", "valence_top_at": "near k = (1, 0.2, 0)", "conduction_bottom_at": "zone-boundary point k = (0.5, 0.5, 0)", "least_direct_gap_eV": 6.3, "least_direct_gap_at": "zone-boundary point k = (0.5, 0.5, 0)", "band_gap_with_spin_orbit_eV": 6.24}, "ground_state": {"method": "r²SCAN+rVV10", "program": "dft", "energy_above_hull_meV_per_atom": 128, "band_gap_eV": 4.92, "magnetic_order": "none"}, "notes_on_the_results": {"notes": ["Spin–orbit coupling doesn't change the gap in r²SCAN on this structure, and so is taken not to change HSE06's."], "on_the_method": {"known_error": "In our tests on 19 crystals other than halides to which it gave over 6 eV, HSE06 missed the measured gap, mostly an edge of absorption, by 0.65 eV on average, and was usually too narrow."}}, "run_times": {"this_property": ["HSE06 single point with band energies (32 atoms, 24 k-points, bands at 7 k-points): 42 s on 16 vCPUs (AMD EPYC).", "r²SCAN single point (32 atoms, 30 k-points): 14 s on 4 vCPUs (AMD EPYC).", "r²SCAN single point (32 atoms, 144 k-points): 15 s on 16 vCPUs (AMD EPYC).", "r²SCAN single point with band energies, 3 runs (32 atoms, 30 k-points): from 9 s (bands at 15 k-points) to 14 s (bands at 57 k-points) on 16 vCPUs (AMD EPYC), summing to 37 s.", "r²SCAN+SOC single point with band energies (32 atoms, 30 k-points, with a search for the band edges over many further k-points): 60 s on 16 vCPUs (AMD EPYC).", "Together these used 42 vCPU-minutes.", "Of these, the runs added for a study of the band edges with spin–orbit coupling (methods run: r²SCAN, r²SCAN+SOC) used 31 vCPU-minutes.", "A calculation may also rest on runs that weren't added for it."]}}